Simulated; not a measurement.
{"formula": "C7H11NO7", "space_group": "P2_1", "property": "orbital make-up of the electronic states", "method": {"name": "r²SCAN+rVV10, with Löwdin's projections of the states", "program": "our DFT code", "known_error": "In our tests on 61 crystals, our DFT code and VASP agreed within 0.05 eV on a centre and 1 point on a share nine times in ten, but another choice of orbitals often changes a share by 10 to 60% of itself, and typically moves a centre by 0.1 eV, or by 0.3 for an early metal's d and 0.7 for a metal's p."}, "notes": ["Our DFT code projects the states on free atoms' orbitals, made orthogonal by Löwdin's method, and our own script averages over energy, so counts and shares are approximate.", "A shell's centre is the mean energy of the middle 80% of its filled states, over all its element's atoms, and its marks are the means around their 10% and 90% points. Its count includes its share of the bonds, so a formally empty shell has one too.", "What a shell has below the lowest energy that is counted, as in the 2s bands of N, O and F, is left out, so its count can be short.", "Energies are from the valence-band top, and states are counted down to −12 eV. A shell may have gaps between its marks, so its centre is a mean and needn't be a level. Weight in a distant band can pull a mark far out, and the centre too.", "The shares of the highest filled and the lowest empty state are means over any states that are degenerate with them. Those within 0.3 eV can differ, since a flatter band nearby can outweigh that state.", "The rest of the states lies in shells that aren't named, such as most elements' outer s, or in no orbital, as between the atoms.", "The remaining notes are on the crystal's structure and ground state.", "In a crystal of molecules, the gap in r²SCAN+rVV10 was typically 35 to 45% narrower than by G₀W₀ in our tests."], "values": {"filled_shells": {"C 2p": {"electrons_per_atom": 2.4, "centre_eV": -4.93, "lower_mark_eV": -9.1, "upper_mark_eV": -1.0}, "H 1s": {"electrons_per_atom": 0.6, "centre_eV": -5.81, "lower_mark_eV": -9.7, "upper_mark_eV": -2.0}, "O 2p": {"electrons_per_atom": 4.7, "centre_eV": -3.01, "lower_mark_eV": -7.6, "upper_mark_eV": -0.3}, "N 2p": {"electrons_per_atom": 3.9, "centre_eV": -6.58, "lower_mark_eV": -8.5, "upper_mark_eV": -3.4}}, "shares_within_0.3_eV_of_the_valence_band_top_percent": {"O 2p": 84, "C 2p": 11, "H 1s": 2, "N 2p": 1, "the rest": 2}, "shares_within_0.3_eV_of_the_conduction_band_bottom_percent": {"C 2p": 68, "O 2p": 29, "the rest": 3}, "shares_of_the_highest_filled_state_percent": {"O 2p": 79, "C 2p": 16, "H 1s": 2, "N 2p": 1, "the rest": 2}, "shares_of_the_lowest_empty_state_percent": {"C 2p": 67, "O 2p": 30, "the rest": 3}}, "structure": {"cell": {"a": 6.98, "b": 6.244, "c": 10.045, "beta": 96.17}, "sites": [["C", "2a", 0.0153, 0, 0.4989], ["C", "2a", 0.1869, 0.4724, 0.1337], ["C", "2a", 0.1992, 0.4932, 0.5165], ["C", "2a", 0.2894, 0.5903, 0.7615], ["C", "2a", 0.3056, 0.6704, 0.1805], ["C", "2a", 0.3254, 0.535, 0.6233], ["C", "2a", 0.4849, 0.1135, 0.7795], ["H", "2a", 0.0134, 0.5489, 0.7134], ["H", "2a", 0.0785, 0.0557, 0.8387], ["H", "2a", 0.1585, 0.8713, 0.0338], ["H", "2a", 0.1894, 0.3568, 0.2156], ["H", "2a", 0.2488, 0.3972, 0.0498], ["H", "2a", 0.2596, 0.4542, 0.4248], ["H", "2a", 0.2444, 0.7456, 0.2647], ["H", "2a", 0.3023, 0.0141, 0.6359], ["H", "2a", 0.3554, 0.7564, 0.9868], ["H", "2a", 0.3778, 0.9598, 0.0957], ["H", "2a", 0.4776, 0.5312, 0.6094], ["O", "2a", 0.002, 0.036, 0.9133], ["O", "2a", 0.0931, 0.9939, 0.6181], ["O", "2a", 0.1098, 0.0117, 0.3981], ["O", "2a", 0.1171, 0.5847, 0.7977], ["O", "2a", 0.3635, 0.1389, 0.8574], ["O", "2a", 0.4294, 0.6405, 0.8428], ["O", "2a", 0.4515, 0.0377, 0.6584], ["N", "2a", 0.2974, 0.8251, 0.0684]], "relaxed_in": "r²SCAN+rVV10", "starting_structure": "a measured one from the Crystallography Open Database"}, "ground_state": {"method": "r²SCAN+rVV10", "program": "our DFT code", "energy_above_hull_meV_per_atom": 159, "magnetic_order": "none"}, "notes_on_the_results": {"notes": ["The remaining notes are on the crystal's structure and ground state.", "Its volume ends 8% smaller than in the measured structure from which it began. The calculation leaves out thermal and zero-point expansion."]}, "run_times": {"this_property": ["Our DFT code, r²SCAN+rVV10 single point with density of states (52 atoms, 48 k-points, 432-point k-mesh for the density of states): 3.1 min on 16 vCPUs (Intel Xeon)."]}}